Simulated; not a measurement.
{"fragment": "SiBr2I", "formula": "SiBr2I", "face": "tetragonal MoSi₂(112)", "about": "Part of a network of reactions for the thermal atomic layer deposition of MoSi2 on itself. The slab was cut from the crystal at rev-vdW-DF2's lattice (a = 3.215, c = 7.867 Å), and is 8.3 Å thick, with its lowest 57% of atoms held and Si outermost. In rev-vdW-DF2 it had the lowest surface energy of 19 endings of 9 low-index faces that aren't polar, each in its smallest cell, at chemical potentials midway between those of the film's equilibria with its two neighbouring solids. In rev-vdW-DF2's tests of this slab with Cl, CO and an adatom, a finer k-mesh than the energies' moved an energy of adsorption by up to 0.02 eV (1.8%), a wider cell (where the site was the same) by 0.03 eV (2.3%), and more held layers by 0.09 eV (7.4%), where the percentages are of those energies' mean size. Its outer atoms shift off their symmetric places, in patterns that lie within 0.02 eV a cell of one another. The film is taken to be this form of the crystal, though it may grow in another, or be amorphous.", "method": "Plane-wave PAW DFT. rev-vdW-DF2 made the structures and vibrations, from starts that learned potentials proposed, and r²SCAN+rVV10, optB88-vdW and RPBE are single points on those structures. optB88-vdW is close kin to rev-vdW-DF2, so their agreement shows little, and RPBE has no dispersion, so it binds large fragments too weakly. A star marks what is adsorbed. Each fragment is alone in its cell on a clean face, where a film that grows is crowded and rough. Energies are electronic, with no zero-point energy unless they say so. The slab is Mo24Si60, with its lowest 48 atoms held, in a cell of 1.24 nm² by 25 Å, with a dipole correction. Its k-mesh is 2×2 shifted for structures and 3×3 for energies, which are extrapolated from a Gaussian smearing of 0.2 eV. Each energy had a search for lower electronic states. rev-vdW-DF2's also tested for a magnet, and the other methods have spin only where it found one. Free molecules and solids were relaxed in rev-vdW-DF2 too, in cells and meshes of their own, and each method has one cutoff for them and the slab. Atoms count as bonded within 1.22 times the sum of their covalent radii plus 0.1 Å, and hollows of different stacking aren't told apart. Wavenumbers are with the slab held still, so by the reduced mass the stretch of a bond to one of its atoms is too low, by up to about half where that atom is much the lighter.", "search": "The learned potential PET-MAD relaxed 112 starts, which were made by docking it at random sites. It then tried 64 changes to the lowest. Another learned potential relaxed 144 more starts. DFT relaxed 5 of the proposed structures.", "known_errors": ["Against 9 binding energies of H, O and small molecules on Ru, Rh and Ir, derived from measurements, the mean absolute error was 0.33 eV (29% of the mean size) in rev-vdW-DF2, 0.49 (43%) in r²SCAN+rVV10, 0.33 (29%) in optB88-vdW and 0.29 (25%) in RPBE. In rev-vdW-DF2, all of them were too strong. RPBE's error is mostly that of NH₃ and two alkanes, which it binds too weakly or not at all. In rev-vdW-DF2, 7 differences between them of over 0.2 eV (0.61 on average) were 25% off, and 100% had the right sign. So rev-vdW-DF2 missed our pass mark (0.2 eV and 25%, with differences under 50% off and 85% right in sign). Trends between faces are barely tested. No measured case had a halogen, a precursor or a large ligand, or was on Mo or a compound.", "A random 75 early fragments were searched again, about three times as hard and from another seed. In rev-vdW-DF2 that found a state over 0.1 eV lower (3% of a mean formation energy) in 6 of them, by at most 0.8 eV. The larger ones among them had had about 50 to 65 starts on PET-MAD, where later ones have 112."], "first_starts_that_became_something_else_on_PET-MAD": {"SiBrI* + Br*": 21, "SiBr2* + I*": 9, "2 Br* + I* + Si*": 4, "SiBr* + Br* + I*": 2, "others": 1}, "formation_energy_eV": {"reaction": "2 HBr(g) + SiH4(g) + HI(g) → SiBr2I* + 3.5 H2(g)", "rev-vdW-DF2": -3.58, "r²SCAN+rVV10": -3.73, "optB88-vdW": -3.73, "RPBE": -2.53, "range": "1.20 eV, 35% of their mean size (0.15 eV without RPBE)", "signs": "agree"}, "in_rev-vdW-DF2": {"bonded": "Si to 1 Si", "bonds_to_the_slab_Å": {"Si2–Si(s)": [2.35]}, "own_bonds_Å": {"Br1–Si2": 2.25, "Si2–Br3": 2.24, "Si2–I4": 2.49}, "bader_charge_e": -0.29, "bader_charges_e": {"Br1": -0.64, "Si2": 1.43, "Br3": -0.64, "I4": -0.44}, "work_function_eV": {"clean": 4.58, "with_it": 4.95}, "largest_move_of_a_slab_atom_Å": 0.08, "wavenumbers_cm-1": "8 15 17 48 55 63 93 96 161 365 405 424", "poses_and_their_eV_above_it_on_the_structures_mesh": [["Si to 1 Si", 0.0], ["Br to 1 Si; Si to 1 Mo and 2 Si; I to 1 Si", 0.06], ["Si to 1 Mo and 2 Si; Br to 1 Si; I to 1 Si", 0.07], ["Br to 1 Si (×2); Si to 1 Mo and 2 Si", 0.16]], "structure_Å": "Br1 0.00 0.00 3.09; Si2 -2.15 0.08 2.42; Br3 -3.24 -1.58 3.47; I4 -3.12 2.26 3.11; Si(s) -2.20 -0.06 0.08"}, "run_times": ["a search for a fragment's poses with the learned potential PET-MAD (88 atoms): 656 s on 16 vCPUs (Intel Xeon).", "relaxations with a learned potential, and not DFT (88 atoms): 21 s on one shared H100.", "rev-vdW-DF2 relaxation of a slab, 6 runs (84 to 88 atoms): 23 to 354 s each on 16 vCPUs (AMD EPYC, Intel Xeon).", "rev-vdW-DF2 single point on a slab, with a search for lower electronic states, 3 runs (84 to 88 atoms): 16 to 275 s each on 16 vCPUs (AMD EPYC).", "r²SCAN+rVV10 single point on a slab, with a search for lower electronic states, 2 runs (84 to 88 atoms): 92 to 109 s each on 16 vCPUs (AMD EPYC).", "optB88-vdW single point on a slab, with a search for lower electronic states, 2 runs (84 to 88 atoms): 29 to 38 s each on 16 vCPUs (AMD EPYC).", "RPBE single point on a slab, with a search for lower electronic states, 2 runs (84 to 88 atoms): 22 to 41 s each on 16 vCPUs (AMD EPYC).", "rev-vdW-DF2 force constants of an adsorbate by finite differences in the DFT code (88 atoms): 1,095 s on 16 vCPUs (Intel Xeon)."]}